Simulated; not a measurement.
{"formula": "VCr2Ni9", "space_group": "P4/mmm", "property": "magnetocrystalline anisotropy and orbital moments", "method": {"name": "r²SCAN with spin–orbit coupling, in the projected form, by second variation, summed by tetrahedra", "program": "dft", "known_error": "On 20 ferromagnetic metals in our tests, given their measured structures and orders, it had the measured easy direction for 16 and the anisotropy constant within a factor of two for 10, but another order can reverse its sign. r²SCAN has no unique form for spins that can tilt. On 60 random magnets with small cells, in the DFT code but with smearing, older PAW data and coarser k-meshes, the spin–orbit part in its multicollinear form, which we trust less, differed from the projected form's by a median of 21%, and had the other sign for 6. In the projected form, second variation came within 10% of self-consistent runs for 56 of the 58 of those that had both."}, "notes": ["The anisotropy is for 0 K, and includes the dipolar energy. We haven't tested the orbital moments against measurements.", "An element's sites are numbered as they come in the structure.", "The remaining notes are on the crystal's structure and ground state.", "r²SCAN puts the magnetic metals Cr, Fe and Co too low in energy beside many of their compounds, so one that has been made can seem unstable, most of all where that element is among its competing phases.", "r²SCAN can give a metal moments that are too large, or that the real one lacks, and can choose the wrong order."], "values": {"anisotropy_constant_MJ_per_m3": -0.11, "anisotropy_energy_meV_per_magnetic_atom": -0.044, "easy_plane_at_right_angles_to": "c", "direction_is_clear_of_the_k_point_error": true, "field_that_turns_it_out_of_the_plane_T": 0.56, "spin_magnetisation_T": 0.48, "orbital_moments_μB": {"spins along c": {"V": -0.01, "Cr": 0.007, "Ni1": 0.001, "Ni2": 0.023, "Ni3": 0.017, "Ni4": 0.005}, "spins along a": {"V": -0.008, "Cr": 0.006, "Ni1": 0.005, "Ni2": 0.027, "Ni3": 0.017, "Ni4": 0.006}}}, "structure": {"cell": {"a": 3.531, "c": 10.567}, "sites": [["V", "1a", 0, 0, 0], ["Cr", "2g", 0, 0, 0.3357], ["Ni", "1c", 0.5, 0.5, 0], ["Ni", "2e", 0, 0.5, 0.5], ["Ni", "2h", 0.5, 0.5, 0.3306], ["Ni", "4i", 0, 0.5, 0.1618]], "relaxed_in": "r²SCAN", "starting_structure": "a calculated one from the Alexandria database"}, "ground_state": {"method": "r²SCAN", "program": "dft", "energy_above_hull_meV_per_atom": 17, "magnetic_order": "ferromagnetic"}, "notes_on_the_results": {"notes": ["Spin–orbit coupling is added to the collinear state by second variation. In r²SCAN the spin moments within atomic spheres are V 0.18, Cr 2.70, Ni1 −0.05, Ni2 −0.17, Ni3 −0.08 μB.", "The spins lie in the plane at right angles to c. Along c they cost 0.044 meV per magnetic atom more, so K = −0.106 MJ/m³, to within about 0.019 from the k-points and how they are summed.", "In meV per magnetic atom, the energy along a less that along c is made of −0.0206 from spin–orbit coupling in second variation with smearing, −0.0044 from removing the smearing and −0.0186 from the dipolar fields between the atoms (without a sample's shape). Half the change in each element's spin–orbit energy is V +0.0009, Cr +0.0033, Ni −0.0224. That splits what two elements cause together equally between them, and would add up to the first part if second order were exact.", "Orbital moments are means over a site's atoms, projected on orthogonalised (Löwdin) atomic orbitals, in second variation, and positive where parallel to the atom's spin.", "As a magnet it has no easy axis, and so no magnetic hardness.", "The dipolar part is summed over the spin density of the run without spin–orbit coupling. It leaves out each atom's field on itself, taking an atom to be all the points that lie nearest to it. With touching spheres as the atoms, it would be −0.0184 meV per magnetic atom, in place of −0.0186.", "In its projected form, r²SCAN sees the spin density only along the direction that is being tested, so a tilt of the spins away from that direction has no exchange field.", "The finest k-mesh has 2,304 points. The directions' energies are summed on it by tetrahedra, which have no smearing but converge more slowly with the k-mesh. The density, the spin and orbital moments and the elements' shares have a Gaussian smearing of 0.1 eV. The PAW data and the cutoff, of 528 eV, are the defaults of the DFT code."]}, "run_times": {"this_property": ["r²SCAN single point (12 atoms, 288 k-points, spin-polarised): 28 s on 4 vCPUs (Intel Xeon).", "NumPy and SciPy, dipolar sum over the spin density: 7 s on 4 vCPUs (Intel Xeon).", "r²SCAN single point with force-theorem magnetic anisotropy, continued from the converged state (12 atoms, 288 k-points, 2,304-point k-mesh for the non-self-consistent bands, spin-polarised): 5.4 min on 4 vCPUs (Intel Xeon).", "Together these used 24 vCPU-minutes."]}}